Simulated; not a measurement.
{"material": "A free film of monoclinic (P2₁/c) HfO2 with (100) faces, 6 layers of cations thick, at its crystal's own lattice, with 2 × (O added as a peroxide) on each face of the cell", "series": ["A free film of monoclinic (P2₁/c) HfO2 with (100) faces, 6 layers of cations thick, at its crystal's own lattice, with both faces ended alike. What changes is the ending.", "A free film of HfO2 with faces that come from the fluorite cube's {100}, 6 layers of cations thick, at its crystal's own lattice, with 2 × (O added as a peroxide) on each face of the cell. What changes is the phase and its face.", "A free film of monoclinic (P2₁/c) HfO2 with (100) faces, 6 layers of cations thick, at its crystal's own lattice, with n × (O added as a peroxide) on each face of the cell. What changes is the number n.", "A free film of a compound in the phase monoclinic (P2₁/c) with (100) faces, 6 layers of cations thick, at its crystal's own lattice, with 2 × (O added as a peroxide) on each face of the cell. What changes is the compound."], "method": "Plane-wave PAW DFT in VASP 6.6.1, with static nuclei and a 600 eV cutoff, on a neutral periodic film of Hf12O28 with 14 Å of vacuum and a dipole correction. It was cut from the crystal's r²SCAN+rVV10 structure (indexed on a cell of 5.087, 5.183 and 5.249 Å at 90.0°, 99.3° and 90.0°), with a face of 5.183 × 5.249 Å at 90.0°. Energies are on a 2×2 k-mesh that is shifted off Γ. Levels are on a 2×2 one with Γ, which can miss a band's edge, and so are HSE06's energies, as differences from r²SCAN+rVV10's. One-shot HSE06 is HSE06's energy and levels on r²SCAN+rVV10's orbitals, without self-consistency. There is no vibrational energy, substrate or electrode. The learned potential PET-MAD, with an electrostatic term of ours, relaxed 532 arrangements of a face on 2 cuts of the crystal, with the inside held, and then 36 whole films. It also relaxed 1 start made from the forms that like films take at another thickness or strain, in a smaller cell or in a like compound. With steps from PET-MAD, r²SCAN+rVV10 relaxed 1 structure. No larger cell was searched, and no other phase unless this film or a like one fell into it. Every atom was free, with no symmetry. The other functionals' values are single points on that structure and on its crystal's. By our own marks, a film keeps its phase if at most a twentieth of its middle layers' bonds break, as few are new, and as vectors they lie within 0.42 Å of the crystal's on average. A bond that moves by over 1.2 Å counts as broken.", "known_errors": ["We have no measured energy for this sort of ending.", "The crystals' ionisation energies in HSE06, one-shot or self-consistent, against 9 from photoemission on oxides and GaN: 7% off on average (our mark is 10%), and 3 are too large in size; the changes between them are 71% off (mark 50%), and 24 of 27 go the right way. This missed our marks.", "A search with twice the effort, from another seed, found a lower form, by over 0.02 J/m², in 3 of 34 films with an ending or moved ions that keep their phase. The largest gain was 0.09 J/m², or 8% of their mean surface energy.", "The records give the forms so found, but a film with no such start may have missed as much.", "In PBEsol, Quantum ESPRESSO's energies for each area differ from VASP's by 1.1% on average, in 82 of our bare films.", "On average over the 348 of our bare HfO2 films that had both, one-shot HSE06 differs from self-consistent HSE06 by 0.3% in the energy for each area, +0.05 eV (+0.6%) in the ionisation energy and +0.13 eV (+2.5%) in the gap.", "Another code, our DFT code, with its own PAW files, puts the polar, antipolar and tetragonal crystals' r²SCAN+rVV10 energies over the monoclinic's within 2.1 meV per cation of VASP's, and within 3.5%."], "thickness_at_the_crystal's_density_nm": 1.51, "r²SCAN+rVV10_phase": "Of the 40 bonds that its middle has as cut, it has broken 0, and it has made 0 new. As vectors they lie 0.04 Å from the crystal's. The coordination there is 6.7. So it keeps its phase.", "energies": {"about": "The film's energy over that of its crystal and the gases, for the area of its two faces, so it's their mean. The cell takes up 2 O2, as free molecules at 0 K.", "surface_energy_J_per_m2": {"r²SCAN+rVV10": 2.439, "r²SCAN": 2.312, "PBEsol": 2.021, "LDA": 1.929, "one-shot HSE06": 2.315, "HSE06": 2.306, "spread_as_percent_of_the_main_value": 21}, "the_compound's_usual_phase": "monoclinic (P2₁/c)", "the_film's_energy_over_that_phase's_crystal_and_the_gases_meV_per_cation": {"r²SCAN+rVV10": 690.1, "r²SCAN": 654.3, "PBEsol": 571.9, "LDA": 546.0, "one-shot HSE06": 655.2, "HSE06": 652.7}, "coverage": "7.35 × (O added as a peroxide) per nm²", "energy_of_the_change_from_the_bare_film_eV": {"for": "each (O added as a peroxide)", "r²SCAN+rVV10": 0.201, "r²SCAN": 0.295, "PBEsol": 0.175, "LDA": -0.09, "one-shot HSE06": 0.416, "HSE06": 0.412, "methods_agree_on_the_sign": "no"}}, "r²SCAN+rVV10_stress": {"about": "The film's stress beyond its crystal's, as the mean of its two faces. It's positive where a face would shrink, and x is along the cell's first axis.", "surface_stress_N_per_m": {"xx": 0.78, "yy": 1.71, "xy": 1.74}}, "levels_eV": {"the_top's_vacuum_over_the_bottom's": {"r²SCAN+rVV10": -0.01, "r²SCAN": -0.01, "PBEsol": -0.01, "LDA": -0.01, "HSE06": -0.01}, "about_the_edges": "Against the vacuum beside each face. The film's own edges are its last filled and first empty levels, wherever in the film they lie. The crystal's edges are those of the bulk, placed by the mean potential at the middle layers' cations, so they leave out surface states and confinement.", "the_film's_own_edges": {"r²SCAN+rVV10": {"top": {"ionisation_energy": 7.98, "electron_affinity": 4.65}, "bottom": {"ionisation_energy": 7.99, "electron_affinity": 4.66}, "gap": 3.33}, "one-shot HSE06": {"top": {"ionisation_energy": 8.76, "electron_affinity": 4.14}, "bottom": {"ionisation_energy": 8.77, "electron_affinity": 4.15}, "gap": 4.62}, "HSE06": {"top": {"ionisation_energy": 8.79, "electron_affinity": 4.39}, "bottom": {"ionisation_energy": 8.8, "electron_affinity": 4.4}, "gap": 4.41}}, "the_crystal's_edges": {"r²SCAN+rVV10": {"top": {"ionisation_energy": 9.34, "electron_affinity": 4.79}, "bottom": {"ionisation_energy": 9.36, "electron_affinity": 4.8}, "gap": 4.55}, "one-shot HSE06": {"top": {"ionisation_energy": 10.08, "electron_affinity": 4.32}, "bottom": {"ionisation_energy": 10.09, "electron_affinity": 4.34}, "gap": 5.76}, "HSE06": {"top": {"ionisation_energy": 10.23, "electron_affinity": 4.57}, "bottom": {"ionisation_energy": 10.25, "electron_affinity": 4.59}, "gap": 5.66}}, "change_in_the_crystal's_ionisation_energy_from_the_bare_film_as_the_faces'_mean": {"r²SCAN+rVV10": 1.41, "one-shot HSE06": 1.42, "HSE06": 1.56, "methods_agree_on_the_sign": "yes"}, "a_triplet's_energy_over_this_state_in_r²SCAN+rVV10": "about 3.3. "}, "r²SCAN+rVV10_structure": {"about": "Coordinations are Hoppe's effective ones, with their weighted bond lengths. An anion's charge is Bader's, with its hydrogens'. A face's anions are those down to 1.2 Å under its outer layer of cations.", "space_group_within_0.05_A": "P-1", "its_cut_leaves_two_like_faces": true, "the_crystal": {"coordination": 6.8, "bond_A": 2.125, "bader_charge_e": 2.65, "anions": ["4 O on 3 cations at 2.08 Å, -1.30 e", "4 O on 4 cations at 2.19 Å, -1.35 e"]}, "layers_of_cations_from_the_top": {"coordination": [6.4, 6.6, 6.7, 6.7, 6.6, 6.4], "bond_A": [2.109, 2.126, 2.125, 2.125, 2.126, 2.109], "bader_charge_e": [2.59, 2.65, 2.65, 2.65, 2.65, 2.59]}, "spacings_between_them_A": [2.294, 2.784, 2.244, 2.784, 2.294], "their_changes_from_the_crystal's_percent": [2.4, 0.1, 0.3, 0.1, 2.5], "each_face's_anions_and_any_foreign_ones_inside": {"top": ["3 O on 4 cations at 2.18 Å, -1.34 e", "2 O of a peroxide on 1 cation at 1.96 Å, -0.59 e", "2 O of a peroxide on 2 cations at 2.14 Å, -0.65 e"], "bottom": ["3 O on 4 cations at 2.18 Å, -1.34 e", "2 O of a peroxide on 1 cation at 1.96 Å, -0.59 e", "2 O of a peroxide on 2 cations at 2.14 Å, -0.65 e"]}, "cell_A": [[5.183, 0.0, 0.0], [0.0, 5.249, 0.0], [0.0, 0.0, 29.4]], "fractional_positions": {"O": "0.3635 0.0730 0.7621; 0.1569 0.8991 0.7608; 0.8627 0.3810 0.7467; 0.6541 0.5800 0.7461; 0.2567 0.4836 0.6811; 0.2718 0.9869 0.6762; 0.7610 0.9738 0.6726; 0.7639 0.4748 0.6580; 0.3384 0.3906 0.5983; 0.1569 0.8804 0.5976; 0.8373 0.2287 0.5732; 0.6576 0.7381 0.5728; 0.2603 0.1480 0.5094; 0.2437 0.6490 0.5085; 0.7597 0.6271 0.4915; 0.7432 0.1280 0.4906; 0.3457 0.5382 0.4272; 0.1663 0.0476 0.4267; 0.8463 0.3957 0.4024; 0.6651 0.8856 0.4017; 0.2393 0.8013 0.3420; 0.2421 0.3025 0.3274; 0.7314 0.2895 0.3238; 0.7465 0.7928 0.3189; 0.3489 0.6965 0.2539; 0.1404 0.8955 0.2533; 0.8457 0.3776 0.2392; 0.6392 0.2037 0.2379", "Hf": "0.9851 0.7168 0.7114; 0.5343 0.2423 0.7104; 0.4706 0.7232 0.6331; 0.0436 0.2188 0.6326; 0.5411 0.3952 0.5384; 0.9615 0.8944 0.5380; 0.0420 0.3817 0.4620; 0.4624 0.8809 0.4616; 0.9597 0.0575 0.3674; 0.5327 0.5531 0.3669; 0.4688 0.0340 0.2897; 0.0180 0.5596 0.2886"}}, "run_times": ["a crystal's r²SCAN+rVV10 relaxation in VASP, with steps from PET-MAD (12 atoms): 473 s on 16 vCPUs (AMD EPYC).", "a search of the faces with the learned potential PET-MAD, 7 runs (36 to 40 atoms): 87 to 415 s each on 16 vCPUs (AMD EPYC, Intel Xeon).", "a film's r²SCAN+rVV10 relaxation in VASP, with steps from PET-MAD, 4 runs (36 to 40 atoms): 467 to 648 s each on 16 vCPUs (AMD EPYC).", "relaxations with the learned potential PET-MAD, 5 runs (36 to 40 atoms): 23 to 41 s each on 8 vCPUs (AMD EPYC, Intel Xeon).", "a film's single points in VASP, in r²SCAN+rVV10, r²SCAN, PBEsol and the LDA, with Bader's charges by critic2, 2 runs (36 to 40 atoms): 401 to 668 s each on 16 vCPUs (AMD EPYC, Intel Xeon).", "a film's r²SCAN+rVV10 single point in VASP, as a triplet (40 atoms): 1,095 s on 16 vCPUs (AMD EPYC).", "a film's one-shot HSE06 single point in VASP, after one in r²SCAN+rVV10, 2 runs (36 to 40 atoms): 291 to 400 s each on 16 vCPUs (AMD EPYC).", "a film's HSE06 single point in VASP, after one in r²SCAN+rVV10, 2 runs (36 to 40 atoms): 1,178 to 1,926 s each on 32 vCPUs (Intel Xeon).", "a crystal's single points in VASP, in r²SCAN+rVV10, r²SCAN, PBEsol and the LDA, with Bader's charges by critic2 (12 atoms): 158 s on 8 vCPUs (AMD EPYC).", "a crystal's one-shot HSE06 single point in VASP, after one in r²SCAN+rVV10, 2 runs (12 atoms): 101 to 135 s each on 8 vCPUs (AMD EPYC).", "a crystal's HSE06 single point in VASP, after one in r²SCAN+rVV10 (12 atoms): 631 s on 16 vCPUs (AMD EPYC).", "a crystal's single points in VASP, in r²SCAN+rVV10, r²SCAN, PBEsol and the LDA, with Bader's charges by critic2 (12 atoms): 176 s on 16 vCPUs (AMD EPYC).", "a crystal's HSE06 single point in VASP, after one in r²SCAN+rVV10 (12 atoms): 583 s on 32 vCPUs (AMD EPYC).", "a molecule's r²SCAN+rVV10 relaxation in VASP, with steps from PET-MAD, and its single points in the other functionals (2 atoms): 832 s on 16 vCPUs (AMD EPYC)."]}